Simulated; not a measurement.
{"material": "amorphous Si₈₀Mg₂₀ oxide", "family": "silicate, aluminate and oxynitride glasses", "design": {"Al": 0, "Mg": 20, "Sr": 0, "La": 0, "Y": 0, "Sc": 0, "Ta": 0, "Ti": 0, "nitrogen": 0}, "nominal_atomic_percent": {"Si": 28.57, "Mg": 7.14, "O": 64.29}, "method": "A learned potential (a NEP fitted to r²SCAN) cooled 16 melts of about 399 atoms from 4080 K at 7 K/ps in LAMMPS. Anions were kept from pairing in the melts, and any percentage of N in the name is of the anions. The densities and neighbours are the potential's, at 300 K, over the 16 that stayed amorphous. The mean coordination counts the anions around a cation, which lie within 2.7 Å of Mg and 2.1 Å of Si. The neighbours are counted in the same way. The rest are means over small cells, which the potential quenched faster. r²SCAN in the DFT code relaxed the atoms without spin, in a cell whose volume the potential had set, and HSE06 was run on the result. A gap lies between a cell's highest filled and lowest empty levels at Γ, so tail and defect states count. The formation energy is from the elements' crystals and O₂ and N₂ molecules, with no correction. The quench is many orders of magnitude faster than any real melt's, and the glass has no hydrogen or pores, so a deposited film may be denser or lighter. This composition may crystallise or unmix when it is really melted.", "check_against_measurements": {"summary": "This method's density was compared with 56 measurements on bulk silicate, aluminate and oxynitride glasses, of which 23 were new after the potential's last refit. It was 4% low on average and 11% low at worst, in the only glass with Ta, and a change between two glasses was off by 3.7% (root mean square). Only one glass had Ti, and every one with nitrogen also had Mg, Sr, Sc, Y or La. The number density is the same quantity over the known mean mass, so it has the same errors. No deposited film was compared, and nor was any gap, formation energy or coordination number.", "properties": {"density": {"bar": "met", "least_change_taken_as_resolved": "8%"}, "number density": {"bar": "met", "least_change_taken_as_resolved": "8%"}}}, "density_g_per_cm3": {"mean": 2.298, "standard_error": 0.014}, "atoms_per_nm3": {"mean": 69.052, "standard_error": 0.433}, "mean_coordination": {"mean": 4.106, "standard_error": 0.008}, "formation_energy_ev_per_atom": {"mean": -2.902, "standard_error": 0.007}, "r2scan_gap_ev": {"mean": 4.505, "standard_error": 0.142}, "hse06_gap_ev": {"mean": 5.601, "standard_error": 0.145}, "each_glass_density_g_per_cm3": [2.34, 2.332, 2.322, 2.367, 2.242, 2.218, 2.315, 2.188, 2.309, 2.331, 2.395, 2.297, 2.304, 2.314, 2.204, 2.299], "neighbours": {"Mg": {"O": {"number": 4.504, "distance_angstrom": 2.075}}, "Si": {"O": {"number": 4.006, "distance_angstrom": 1.627}}}, "small_cells": {"asked": 6, "relaxed": 6, "with_hse06": 6, "whose_relaxation_ended_early": 0, "with_crystalline_order": 0}, "run_times": ["a learned potential's quench at 7 K/ps in LAMMPS, 4 melts to a run, 4 runs (398 to 400 atoms): 3,841 to 3,998 s each on 4 vCPUs (AMD EPYC).", "a learned potential's quench of 6 small cells in LAMMPS (81 atoms): 230 s on 4 vCPUs (AMD EPYC).", "r²SCAN relaxation, 6 runs (79 to 81 atoms): 20 to 67 s each on 16 vCPUs (AMD EPYC, Intel Xeon).", "r²SCAN single point, 6 runs (79 to 81 atoms): 5 to 24 s each on 16 vCPUs (AMD EPYC, Intel Xeon).", "HSE06 single point, 6 runs (79 to 81 atoms): 13 to 41 s each on 16 vCPUs (AMD EPYC, Intel Xeon)."]}